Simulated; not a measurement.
{"formula": "Yb2CoIr3", "space_group": "R-3m", "property": "band gap", "method": {"name": "HSE06, without phonons or spin–orbit coupling", "program": "dft", "known_error": "In our tests HSE06 closed several narrow gaps, of up to 0.3 eV, and an optical one of 0.75 eV. A zero can also be false where the real crystal has a lower symmetry."}, "notes": ["The remaining notes are on the crystal's structure and ground state.", "r²SCAN binds trivalent Yb too weakly, by about 0.6 eV for each Yb atom beyond its usual error, and divalent YbCl₂ by 0.4, in our tests against measurement. It also puts Yb's filled 4f levels too high, which narrows the gap of a compound of divalent Yb or closes it.", "r²SCAN can give a metal moments that are too large, or that the real one lacks, and can choose the wrong order."], "caution": "The crystal's structure or ground state is in some doubt; see the notes after the results.", "structure": {"cell": {"a": 5.346, "c": 12.293}, "sites": [["Yb", "6c", 0, 0, 0.3746], ["Co", "3a", 0, 0, 0], ["Ir", "9d", 0.5, 0, 0.5]], "relaxed_in": "r²SCAN", "starting_structure": "a guess, made by putting other elements into another crystal's structure, and relaxing or resizing it with learned potentials"}, "values": {"band_gap_eV": 0.0}, "ground_state": {"method": "r²SCAN", "program": "dft", "energy_above_hull_meV_per_atom": 0, "band_gap_eV": 0.0, "band_gap_with_spin_orbit_eV": 0.0, "magnetic_order": "ferromagnetic", "kind_of_order_is_decided_in_this_method": false}, "notes_on_the_results": {"notes": ["Neither spin has a gap at the Fermi level in HSE06.", "The remaining notes are on the crystal's structure and ground state.", "The magnetic order is undecided, since the lowest states are too close to rank with confidence.", "Spin–orbit coupling takes the ground state's density of states at the Fermi level from 1.67 to 2.63 per eV per atom. So large a change may come from a sharp peak, and is then unreliable."]}, "run_times": {"this_property": ["HSE06 single point with band energies (6 atoms, 175 k-points, bands at 8 k-points, spin-polarised): 4.9 min on 16 vCPUs (Intel Xeon).", "HSE06 single point (6 atoms, 175 k-points, spin-polarised): 2.3 min on 16 vCPUs (Intel Xeon).", "Together these used 1.9 vCPU-hours."]}}